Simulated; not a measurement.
{"title": "A matched pair for the selective deposition of Mo: Mo(MeCp)(CO)₂(NO), with BuSH as the inhibitor, on Mo(110) and on SiO₂", "precursor": "Mo(MeCp)(CO)₂(NO) [dicarbonyl(methylcyclopentadienyl)(nitrosyl)molybdenum]", "inhibitor": "BuSH [butanethiol]", "co-reactant": "H₂ [hydrogen]", "series": ["Selective deposition: each precursor, after BuSH [butanethiol], on two surfaces. The first is bare Mo(110), and the second is amorphous SiO₂ with 4.1 OH per nm²", "Selective deposition: Mo(MeCp)(CO)₂(NO) [dicarbonyl(methylcyclopentadienyl)(nitrosyl)molybdenum], after each inhibitor, on two surfaces. The first is bare Mo(110), and the second is amorphous SiO₂ with 4.1 OH per nm²"], "method": "Plane-wave PAW DFT, on periodic slabs. Learned potentials quenched any glass and proposed the poses and paths, and r²SCAN+rVV10 refined the lowest, so it gives the structures, bond lengths and charges. The other functionals' energies are single points on those structures, with hybrids only where the slab has a gap. A lower pose or path may exist, and only a few sorts of first reaction were searched. On a layer those were up to three sorts at what is left of the surface, and one attack on the inhibitor.", "known_errors": "Such calculations failed our test of whether they predict a measured selectivity. A kinetic rule, which we fixed beforehand, turned their energies into a call of growth on one surface, on the other, or with no selectivity. It was right for 22 of 50 published cases (44%), where always saying “no selectivity” is right for 25. Of the 25 selective cases it got 6 and had 3 backwards, and it called 9 of the other 25 selective. Where all the functionals agreed it was right for 19 of 38. On 24 further cases it got 11, as does that same guess. This tests the slabs, the energies and that rule together, and says nothing of any one energy's accuracy. The simpler comparisons of rates that are given here weren't tested themselves, and neither they nor the methods' agreement should be read as a forecast of whether or where a film grows. Each surface is one small, ideal patch, which is taken to stay as it is. A rate is that of the most reactive site that was found, however scarce, so a face with few such sites can seem as reactive as one with many. Steps, grain boundaries, dirt, later reactions, the precursor's decomposition in the gas and the growth of nuclei are left out, so a ratio of first steps' rates isn't a film's selectivity. This method's transition states missed our check against measurements: r²SCAN+rVV10 put 18 of 19, mostly of small molecules on silicon and metals, lower against the gas than experiments do, and was off by 0.38 eV on average (76% of their mean size, or 3.7 decades in a rate at 250 °C), and rev-vdW-DF2 by 0.30 eV (59%). A second check judged r²SCAN+rVV10's mean errors by pass marks that we fixed beforehand. Its measurements are mostly of small molecules, and its desorptions mostly of weakly bound ones, near 200 K. The 55 free-energy barriers to desorption from metals were 22% off, mostly too high, which passes, but is no better than guessing one value for all (rev-vdW-DF2 was 30% off, mostly too low, and misses). Without Au and Ag r²SCAN+rVV10's error is 32%, which would miss. The 31 on bare oxides and graphite were 18% off, which passes (rev-vdW-DF2 was 29% off, and misses). The 20 prefactors of desorption were 1.5 decades off, mostly too high, which only just passes, but is no better than guessing one value for all. The 16 free-energy barriers to a first reaction on metals were 26% off, mostly too low, which misses (rev-vdW-DF2 was 26% off, mostly too low, and misses). The 14 free-energy barriers to a layer's decomposition on metals were 51% off, mostly too high, which misses, and is no better than guessing one value for all (rev-vdW-DF2 was 50% off, and misses). The worst was four times too high, in a perfect layer that left its fragments no free site, and 3 more layers gave no value. The 10 chances that a precursor reacts at a collision were 4.2 decades off, too high in 8, which misses, and is no better than guessing one value for all (rev-vdW-DF2 was 4.0 decades off, too high in 8, and misses). About half of those references are our estimates from the dose that saturates a face, whereas the calculation is for its best site. The 12 chances that H₂ or CH₄ reacts at a collision with a metal were 1.6 decades off, too high in 12, which passes (rev-vdW-DF2 was 1.0 decades off, too high in 10, and passes). The 43 full layers' densities were 27% off, which misses. On metals the outcome was right for 42 of 43 molecules that react on heating, and 18 of 27 that leave whole, which misses. Another 5 of its slowest cases hadn't ended. No rate was checked for a precursor of Mo, Ru or Hf, on a native oxide, or for any precursor on a layer. The SiO₂ slab isn't in its lowest form. The values here count from the slab as it was prepared, unless they say otherwise.", "definitions": "Energies are electronic ones, in eV, with no zero-point term. A binding energy, a top and a reaction energy count from the surface and the molecule apart, and are negative where they lie lower. A reaction's top is its highest saddle, or what stands in for one, and its products may lie higher still. Its barrier is that top above the whole molecule's bound state, as it's given. No barrier was searched between that state and the gas or a path's start, so the desorption barrier is taken as the binding's size. A reaction's values are those of the site where its path was followed, and its product may lie lower at another. A table of the fastest reaction's rates takes each method's own fastest at each temperature. But on a layer each reaction's way in from the gas was followed too, and gives the top where it's the harder step. A layer's loss counts from the intact layer, with any co-reactant apart. It's that of one of the better-held molecules, so a weaker one may go sooner, and the last ones later. A method that has no value for it is given r²SCAN+rVV10's in the fates. Those and the uptakes are a freshly dosed layer's, before any co-reactant. A star marks what is bound to the surface, and ·H a molecule or ligand that has taken up a hydrogen.", "rates": {"about": "Rates are by transition-state theory, from each named method's energies on r²SCAN+rVV10's structures, with a value for each temperature. The spread is the range of the methods' logarithms. rev-vdW-DF2 and optB88-vdW are close kin, so their agreement shows little. Gases are ideal, with their translation, rigid rotation, symmetry number and spin. Calculated vibrations are r²SCAN+rVV10's harmonic ones, of the whole molecule and of the surface's light atoms that it engages. A small imaginary one counts as real, and any under 50 cm⁻¹ is raised to that. Estimated vibrations come from a rule of ours, which turns a gas's rigid motions into soft vibrations and is fitted to calculated ones, so their prefactors are only typical ones. On 919 calculated states, most of them outside that fit, it misses the free energy's thermal part by 12% on average (about 13-fold in a rate at 280 °C), and by far more with bulky ligands, so it's shifted to match a like calculated state where there is one. For a bulky precursor that is bonded or reacting on an insulator's layer, that shift instead comes from fits of ours to how tightly its structure is held, made on about 4,000 calculated states. With each face left out in turn, they miss those states' thermal part by 5% on average (about threefold in a rate at 250 °C). They're less sure in the most crowded states, and at a top that is no saddle. On a conductor's layer the same fits are used, and are less sure, since they were made on insulators. They're corrected there by half of their mean miss on the clean face, for that precursor or else for others. Every site is taken to cover 0.2 nm², to match the calculated one, to ignore its neighbours and to trap each molecule that strikes it while it's empty. Desorption follows from that by detailed balance. “At once” marks a constant over kT/h, about 10¹³ s⁻¹, where this theory fails and no spread is given. A reaction's rate is how fast an unreacted site is converted for good, if that were its only reaction. A product can fall back until its by-product leaves, or until a further step uses it up, which is assumed to take a second. Only the time that a site spends unreacted is counted, unless a reaction's note says otherwise, so a rate can exceed that step's. A layer's group that leaves as a molecule counts as lost only once it's in the gas. An H atom that splits off an arriving molecule on a metal is assumed not to return. The rate includes the wait for a molecule, so it can't exceed the collisions, and methods that all reach that limit may still differ on the barrier. Tunnelling, other conformers and a weakly bound molecule's free gliding are left out, so the spread isn't the whole error. These are single steps on an ideal face, and not rates of growth.", "celsius": [150, 250, 350], "pressures_Pa": {"precursor": 10, "inhibitor": 100, "co-reactant": 100}}, "surfaces": {"Mo(110)": {"is": "bare Mo(110)", "work_function_eV": {"r²SCAN+rVV10": 4.74}}, "SiO₂": {"is": "amorphous SiO₂ with 4.1 OH per nm²", "note": "This is one patch of 1.5 nm² of one glass, whose sites differ from each other and from other patches'. It has strained small rings, and hollows about 5 Å deep.", "slab's_band_edges_from_the_vacuum_eV": {"r²SCAN+rVV10": {"highest_filled": -8.15, "lowest_empty": -1.93}, "HSE06-D3(BJ)": {"highest_filled": -9.09, "lowest_empty": -1.75}}}}, "precursor_on_the_clean_surfaces": {"Mo(110)": {"doubts": ["Some of these results are doubtful; see the notes after them."], "whole_molecule": {"held_by": "3 bonds between its N and the face's Mo, 3 bonds between its Mo and the face's Mo, 6 bonds between its C and the face's Mo and 5 bonds between its O and the face's Mo", "shortest_distances_Å": {"its N to the face's Mo": 2.09, "its Mo to the face's Mo": 2.8, "its C to the face's Mo": 2.18}, "its_most_stretched_bond": "N–O, by 24%", "bader_charge_of_the_bound_molecule_e": -2.99, "binding_energy_eV": {"r²SCAN+rVV10": -6.82, "rev-vdW-DF2": -6.15, "optB88-vdW": -5.97, "spread": "0.85 eV (12%)"}, "vibrations": "calculated", "desorption": {"log10_prefactor_per_second_at_250_C": 21.5, "log10_rate_constant_per_second": {"r²SCAN+rVV10": [-60.1, -44.5, -33.9], "rev-vdW-DF2": [-52.1, -38.0, -28.5], "optB88-vdW": [-50.0, -36.3, -27.0], "spread": [10.1, 8.2, 6.9]}}}, "fastest_reaction_by_r²SCAN+rVV10_at_250_C": {"equation": "Mo(MeCp)(CO)₂(NO) → O* + C₈H₇MoNO₂*", "doubts": ["Some of these results are doubtful; see the notes after them."], "sort": "scission of its N–O bond", "lengths_at_its_top_Å": {"N–O, parting": 1.6}, "bader_charge_of_the_gas's_atoms_at_its_end_e": -3.93, "reaction_energy_eV": {"r²SCAN+rVV10": -10.72, "rev-vdW-DF2": -9.84, "optB88-vdW": -9.71, "spread": "1.01 eV (9%)"}, "vibrations": "calculated", "log10_prefactor_per_second_at_250_C": 13.2, "notes_on_the_results": {"doubts": ["Its reaction energy is that of a lower form of the product, to which no way was calculated."]}}, "other_reactions": [{"equation": "Mo(MeCp)(CO)₂(NO) → Mo(MeCp)(CO)₂* + NO*", "doubts": ["Some of these results are doubtful; see the notes after them."], "r²SCAN+rVV10": {"reaction_energy_eV": -6.86}, "notes_on_the_results": {"doubts": ["Its reaction energy is that of a lower form of the product, to which no way was calculated."]}}], "notes_on_the_results": {"doubts": ["The bound molecule has a bond far longer than in the gas (N–O, by 24%), so it's only loosely called whole."]}}, "SiO₂": {"cell": "1.45 nm², 101 atoms before the gas, 1×1 k-points and 540 eV", "doubts": ["Some of these results are doubtful; see the notes after them."], "whole_molecule": {"held_by": "2 hydrogen bonds between its O and the face's H", "shortest_distances_Å": {"its O to the face's H": 1.76}, "its_most_stretched_bond": "N–O, by 3%", "bader_charge_of_the_bound_molecule_e": 0.03, "binding_energy_eV": {"r²SCAN+rVV10": -1.17, "rev-vdW-DF2": -1.04, "optB88-vdW": -1.4, "HSE06-D3(BJ)": -1.32, "ωB97M-V": -1.34, "spread": "0.36 eV (31%)"}, "vibrations": "calculated", "desorption": {"log10_prefactor_per_second_at_250_C": 19.3, "log10_rate_constant_per_second": {"r²SCAN+rVV10": [6.5, 9.0, 10.6], "rev-vdW-DF2": [8.1, 10.2, 11.7], "optB88-vdW": [3.7, 6.7, 8.7], "HSE06-D3(BJ)": [4.7, 7.5, 9.4], "ωB97M-V": [4.5, 7.3, 9.2], "spread": [4.4, 3.5, 3.0]}}}, "fastest_reaction_by_r²SCAN+rVV10_at_250_C": {"equation": "O–H* + Mo(MeCp)(CO)₂(NO) → O–Mo(CO)₂(NO)* + MeCpH", "sort": "exchange of its MeCp with the face's O–H", "lengths_at_its_top_Å": {"O–H, parting": 0.98, "H–C, forming": 1.93, "Mo–O, forming": 2.52}, "reaction_energy_with_the_by_product_in_the_gas_eV": {"r²SCAN+rVV10": 0.56, "rev-vdW-DF2": 0.67, "optB88-vdW": 0.36, "HSE06-D3(BJ)": 0.55, "ωB97M-V": 0.63, "spread": "0.31 eV (55%)"}, "desorption_barrier_of_the_by_product_eV": {"r²SCAN+rVV10": 1.0, "rev-vdW-DF2": 0.9, "optB88-vdW": 1.02, "HSE06-D3(BJ)": 0.94, "ωB97M-V": 1.04, "spread": "0.14 eV (14%)"}, "vibrations": "calculated", "log10_prefactor_per_second_at_250_C": 14.2}, "other_reactions": [{"equation": "Mo(MeCp)(CO)₂(NO) → Mo(MeCp)(CO)(NO)* + CO", "doubts": ["Some of these results are doubtful; see the notes after them."], "r²SCAN+rVV10": {"reaction_energy_with_the_by_product_in_the_gas_eV": 0.7}, "notes_on_the_results": {"doubts": ["Another proposed path, which might be lower, came to nothing in DFT."]}}], "notes_on_the_results": {"doubts": ["D3's coefficients for Mo switch near these structures, by a step of about 0.09 eV for each such atom, so HSE06-D3(BJ)'s values are less sure."]}}}, "inhibitor_on_the_clean_surfaces": {"Mo(110)": {"whole_molecule": {"held_by": "2 bonds between its S and the face's Mo", "shortest_distances_Å": {"its S to the face's Mo": 2.42}, "bader_charge_of_the_bound_molecule_e": -0.24, "binding_energy_eV": {"r²SCAN+rVV10": -2.05, "rev-vdW-DF2": -1.85, "optB88-vdW": -1.84, "spread": "0.21 eV (10%)"}, "vibrations": "calculated", "desorption": {"log10_prefactor_per_second_at_250_C": 18.1, "log10_rate_constant_per_second": {"r²SCAN+rVV10": [-5.5, -0.9, 2.1], "rev-vdW-DF2": [-3.1, 1.0, 3.7], "optB88-vdW": [-2.9, 1.1, 3.8], "spread": [2.6, 2.0, 1.7]}}}, "fastest_reaction_by_r²SCAN+rVV10_at_250_C": {"equation": "BuSH → SBu* + H*, by S–H scission", "sort": "scission of its S–H bond", "lengths_at_its_top_Å": {"S–H, parting": 1.41}, "bader_charge_of_the_gas's_atoms_at_its_end_e": -1.1, "vibrations": "calculated", "log10_prefactor_per_second_at_250_C": 12.3}, "other_reactions": [{"equation": "BuSH → C₄H₉S* + H*"}, {"equation": "BuSH → C₄H₉S* + H*, by C–H scission"}]}, "SiO₂": {"cell": "1.45 nm², 101 atoms before the gas, 1×1 k-points and 540 eV", "whole_molecule": {"held_by": "2 hydrogen bonds between its S and the face's H", "shortest_distances_Å": {"its S to the face's H": 2.17}, "bader_charge_of_the_bound_molecule_e": 0.09, "binding_energy_eV": {"r²SCAN+rVV10": -0.94, "rev-vdW-DF2": -0.9, "optB88-vdW": -1.14, "HSE06-D3(BJ)": -1.03, "ωB97M-V": -0.94, "spread": "0.24 eV (26%)"}, "vibrations": "calculated", "desorption": {"log10_prefactor_per_second_at_250_C": 17.4, "log10_rate_constant_per_second": {"r²SCAN+rVV10": [7.6, 9.5, 10.8], "rev-vdW-DF2": [8.1, 9.9, 11.1], "optB88-vdW": [5.2, 7.5, 9.1], "HSE06-D3(BJ)": [6.5, 8.6, 10.0], "ωB97M-V": [7.6, 9.5, 10.8], "spread": [2.9, 2.4, 2.0]}}}, "fastest_reaction_by_r²SCAN+rVV10_at_250_C": {"equation": "OH* + BuSH → SBu* + H₂O", "sort": "condensation of its S–H with the face's O–H group", "lengths_at_its_top_Å": {"S–H, parting": 1.68, "Si–O, parting": 1.74, "H–O, forming": 1.16, "Si–S, forming": 2.47}, "desorption_barrier_of_the_by_product_eV": {"r²SCAN+rVV10": 0.2, "rev-vdW-DF2": 0.06, "optB88-vdW": 0.13, "HSE06-D3(BJ)": 0.06, "ωB97M-V": 0.17, "spread": "0.14 eV (70%)"}, "vibrations": "calculated", "log10_prefactor_per_second_at_250_C": 11.9}, "other_reactions": [{"equation": "BuSH → SBu* + H*, by S–H scission, opening one of the face's Si–O bonds", "notes_on_the_results": {"doubts": ["At 250 °C its product mostly falls back.", "A path with a saddle 0.12 eV lower was passed over, for its poorer product or its other stages."]}}]}}, "inhibitor_layers": {"Mo(110)": {"form": "a layer of C₄H₉S from BuSH, held by S–Mo bonds (BuSH → C₄H₉S* + ½ H₂)", "molecules_in_the_cell": 9, "molecules_per_nm2": 5.9, "height_Å": 7.8, "bonds_to_the_face": {"S–Mo": {"for_each_molecule": 3.0, "mean_Å": 2.52}}, "share_of_the_face_hidden_from_above": 1.0, "widest_opening_from_above_Å": 0.0, "widest_opening_with_one_missing_Å": 0.5, "energy_of_adding_the_first_eV": {"r²SCAN+rVV10": -3.02, "rev-vdW-DF2": -2.81, "optB88-vdW": -2.8, "spread": "0.22 eV (7%)"}, "loss_by_heat": {"equation": "C₄H₉S* → C₄H₉* + S*", "doubts": ["Some of these results are doubtful; see the notes after them."], "reaction_energy_eV": {"r²SCAN+rVV10": -0.21, "rev-vdW-DF2": -0.24, "optB88-vdW": -0.14, "spread": "0.10 eV (48%)"}, "vibrations": "calculated and estimated", "notes_on_the_results": {"doubts": ["By r²SCAN+rVV10 at 250 °C its product mostly falls back, so its rate of crossing is an upper limit on its decomposing by this path.", "In C₄H₉S* → C₄H₉* + S* nothing was followed to the gas. Its products were reached by no joined path, and may still lie far above their lowest places. So the molecule may decompose nearly as fast as it crosses that top.", "Its reaction energy is that of a lower form of the product, to which no way was calculated.", "The layer is crowded, in that its weakest molecule gains 0.7 eV less than a lone one in r²SCAN+rVV10. Any one molecule's loss can relieve that, so a fast loss may only thin the layer."]}}, "loss_by_H₂": {"equation": "C₄H₉S* + H₂ → BuSH + H*", "doubts": ["Some of these results are doubtful; see the notes after them."], "reaction_energy_with_the_by_product_in_the_gas_eV": {"r²SCAN+rVV10": 1.88, "rev-vdW-DF2": 1.78, "optB88-vdW": 2.0, "spread": "0.22 eV (12%)"}, "vibrations": "calculated", "log10_rate_per_molecule_per_second": {"r²SCAN+rVV10": [-17.1, -10.2, -5.9], "rev-vdW-DF2": [-13.7, -7.8, -4.8], "optB88-vdW": [-15.5, -9.7, -6.6], "spread": [3.4, 2.4, 1.8]}, "notes_on_the_results": {"doubts": ["Its path passes through a minimum at -1.18 eV in r²SCAN+rVV10, and its rate includes the wait there, with another state's vibrations standing in for that minimum's.", "Its saddle is that of one stage of the reaction, and wasn't joined to the reactants and the product, so a higher one may lie on the way.", "The saddle relaxes back to a split H₂, whose energy is known only in r²SCAN+rVV10. The other methods' rates shift that by their median difference in 35 like losses on this face.", "This is of H₂'s binding. No bound state of the whole molecule was found.", "The layer is crowded, in that its weakest molecule gains 0.7 eV less than a lone one in r²SCAN+rVV10. Any one molecule's loss can relieve that, so a fast loss may only thin the layer."]}}}, "SiO₂": {"form": "a layer of C₄H₉S from BuSH, held by S–Si bonds, in place of some of the face's OH (BuSH + OH* → C₄H₉S* + H₂O)", "molecules_in_the_cell": 5, "molecules_per_nm2": 3.4, "height_Å": 3.5, "bonds_to_the_face": {"S–Si": {"for_each_molecule": 1.0, "mean_Å": 2.11}}, "share_of_the_face_hidden_from_above": 0.94, "widest_opening_from_above_Å": 1.6, "widest_opening_with_one_missing_Å": 2.4, "face's_protons_left_in_the_cell": {"O–H": 1}, "energy_of_adding_the_first_eV": {"r²SCAN+rVV10": 0.24, "rev-vdW-DF2": 0.19, "optB88-vdW": 0.06, "HSE06-D3(BJ)": 0.06, "ωB97M-V": 0.2, "spread": "0.18 eV (75%)"}, "notes_on_the_results": {"doubts": ["By r²SCAN+rVV10 this form wouldn't be taken up in 100 s at 100 Pa and then stay for a second, between 100 and 300 °C, so the layer may not form.", "At 200 °C, with the inhibitor at 100 Pa and what it gives off at 0.1 Pa, this layer's free energy is about 1.7 eV a cell above that of the clean face, by r²SCAN+rVV10 and a lone molecule's thermal terms. So it would fill only with more of the inhibitor, or less of that gas."]}}}, "precursor_on_a_full_layer": {"Mo(110)": {"note": "These take the layer as given, though r²SCAN+rVV10 doesn't show it to stay at 150 or 250 or 350 °C.", "cell": "1.54 nm², with 214 atoms in the slab and its layer, 2×2 k-points and a cutoff of 540 eV", "not_searched": ["The clean face's reaction Mo(MeCp)(CO)₂(NO) → Mo(MeCp)(CO)₂* + NO* wasn't searched here."], "whole_molecule": {"held_by": "no bond or hydrogen bond, going by distances", "shortest_distances_Å": {"its H to an inhibitor's H": 2.31}, "height_of_its_Mo_above_the_undisturbed_layer's_highest_heavy_atom_Å": 3.6, "bader_charge_of_the_bound_molecule_e": -0.08, "binding_energy_eV": {"r²SCAN+rVV10": -0.45, "rev-vdW-DF2": -0.39, "optB88-vdW": -0.59, "spread": "0.20 eV (44%)"}, "vibrations": "estimated", "desorption": {"log10_rate_constant_per_second": {"r²SCAN+rVV10": ["at once", "at once", "at once"], "rev-vdW-DF2": ["at once", "at once", "at once"], "optB88-vdW": [12.2, "at once", "at once"]}}}}, "SiO₂": "It wasn't calculated, since this layer isn't shown to stay at any of these temperatures, by any of the methods."}, "precursor_on_a_layer_with_one_molecule_missing": {"Mo(110)": {"note": "These take the layer as given, though r²SCAN+rVV10 doesn't show it to stay at 150 or 250 or 350 °C.", "cell": "1.54 nm², with 200 atoms in the slab and its layer, 2×2 k-points and a cutoff of 540 eV", "not_searched": ["The clean face's reaction Mo(MeCp)(CO)₂(NO) → Mo(MeCp)(CO)₂* + NO* wasn't searched here."], "whole_molecule": {"held_by": "no bond or hydrogen bond, going by distances", "shortest_distances_Å": {"its O to an inhibitor's H": 2.44}, "height_of_its_Mo_above_the_undisturbed_layer's_highest_heavy_atom_Å": 1.8, "bader_charge_of_the_bound_molecule_e": -0.19, "binding_energy_eV": {"r²SCAN+rVV10": -0.61, "rev-vdW-DF2": -0.36, "optB88-vdW": -0.58, "spread": "0.25 eV (41%)"}, "vibrations": "estimated", "desorption": {"log10_rate_constant_per_second": {"r²SCAN+rVV10": [11.9, "at once", "at once"], "rev-vdW-DF2": ["at once", "at once", "at once"], "optB88-vdW": [12.3, "at once", "at once"]}}}, "other_reactions": [{"doubts": ["Some of these results are doubtful; see the notes after them."], "r²SCAN+rVV10": {"reaction_energy_with_the_by_product_in_the_gas_eV": 0.7}, "notes_on_the_results": {"doubts": ["Its top is a constrained structure, and no saddle.", "Its top is a structure with its bonds held at the far end of the learned potential's path, which was still rising there.", "Other bonds changed too, or an inhibitor was pushed up, and the energies include that."]}}, {"doubts": ["Some of these results are doubtful; see the notes after them."], "r²SCAN+rVV10": {"reaction_energy_eV": -2.01}, "notes_on_the_results": {"doubts": ["Its top is a constrained structure, and no saddle.", "Its top is a structure with the whole precursor held where its way in between the inhibitors was hardest in the learned potential. That top, and so the barrier, are those of getting in between the inhibitors, and not of the change in bonds.", "The search moved inhibitors by up to 2.5 Å across the face, and the energies include that. No barrier to those moves was calculated, so the layer may block more than this shows.", "Other bonds changed too, or an inhibitor was pushed up, and the energies include that."]}}], "notes_on_the_results": {"doubts": ["The whole precursor binds more strongly once it has entered between the inhibitors, which is listed as a reaction."]}}, "SiO₂": "It wasn't calculated, since this layer isn't shown to stay at any of these temperatures, by any of the methods."}, "comparison": {"about": "These are calculated steps on ideal slabs, and no forecast of whether or where a film grows, even where the methods agree. A rule that we built on such steps called 22 of 50 published cases of selective deposition rightly (44%), where always saying “no selectivity” gets 25. What follows comes from the same states as the rates above. The precursor's uptake is how often an empty site gains it for at least a second. Where the bound molecule stays that long, every collision is assumed to count, less any that a calculated saddle before that state turns back. Otherwise it's the collisions times the chance of its likeliest reaction that leaves its central atom there. It has a range where a product can fall back or carry that atom off, or where the whole molecule, if it ignored its neighbours, would fill most sites but leaves within a second, as the further step that uses that state up takes a second or no time. Where r²SCAN+rVV10 has a by-product leave within that second, its calculated exit is the further step, and gives no range. By our own criterion the inhibitor stays where a lone molecule takes the layer's form within 100 s at 100 Pa, and then can't return to the gas within a second. A form that loses an H to a metal, or an acidic one to a bare metallic nitride's N or a metal's adsorbed O (whose hop to the metal is assumed), stays instead unless it's over 0.2 eV uphill in free energy, with that H adsorbed or gone as H₂ at 0.1 Pa, and always where we lack the H's energy. The layer is then taken to be complete, unless heat removes one of its molecules, or takes one over the top of a scission on a metal (other than a β hydrogen's), within a second, which may only thin it, and the precursor then has no rate. Nor has it where a form that wouldn't last crosses such a top, or loses one of two fragments other than H, sooner than it returns to the gas. Otherwise, where no form stays the surface is taken to be clean, though a few molecules may still break there, and where only another form does, whose layer wasn't calculated, the precursor has no rate. A layer is full by our own cut-off on what a further molecule gains, and a missing molecule's site is as it was before the inhibitor came. Further bonds, cross-links and reactions of a molecule's leftover ligands are left out, and only a few sorts of loss were searched. A form that has given off a by-product is assumed not to return, though on a hydroxylated oxide it might, by taking a neighbouring OH's proton.", "the_inhibitor's_fate": {"Mo(110)": {"r²SCAN+rVV10": ["thins or decomposes", "thins or decomposes", "thins or decomposes"], "rev-vdW-DF2": ["thins or decomposes", "thins or decomposes", "thins or decomposes"], "optB88-vdW": ["thins or decomposes", "thins or decomposes", "thins or decomposes"]}, "SiO₂": {"r²SCAN+rVV10": ["reacts too slowly to stay", "reacts too slowly to stay", "reacts too slowly to stay"], "rev-vdW-DF2": ["reacts too slowly to stay", "reacts too slowly to stay", "reacts too slowly to stay"], "optB88-vdW": ["reacts too slowly to stay", "reacts too slowly to stay", "reacts too slowly to stay"], "HSE06-D3(BJ)": ["reacts too slowly to stay", "reacts too slowly to stay", "reacts too slowly to stay"], "ωB97M-V": ["reacts too slowly to stay", "reacts too slowly to stay", "reacts too slowly to stay"]}}, "log10_of_the_precursor's_uptake_on_Mo(110)_over_that_on_SiO₂": {"without the inhibitor": {"r²SCAN+rVV10": [13.4, 11.8, 10.7], "rev-vdW-DF2": [15.3, 13.4, 12.0], "optB88-vdW": ["0.0 to 11.1", 9.9, 9.1], "spread": [15.3, 3.5, 2.9]}}, "at_250_C": {"without the inhibitor": "By r²SCAN+rVV10, on Mo(110) the precursor binds by 6.8 eV and stays, and is assumed to be taken up at every collision, which is an upper limit, as any barrier on its way in is left out. On Mo(110) its bound state already has a bond far longer than in the gas, and so is partly reacted. On SiO₂ the precursor is taken up by reacting (O–H* + Mo(MeCp)(CO)₂(NO) → O–Mo(CO)₂(NO)* + MeCpH), at about 10^-8 s⁻¹. Its calculated uptake is at least tenfold faster on Mo(110) by all 3 methods."}}, "run_times": {"about": "Measured hours of all the calculations that this pair draws on, most of which other records share. A card is a GPU.", "programs": ["dft", "dft", "PET-MAD-S 1.6.0", "simple-dftd3 1.7"], "r²SCAN+rVV10": {"core_hours": 2171.28}, "rev-vdW-DF2": {"core_hours": 281.08}, "optB88-vdW": {"core_hours": 293.3}, "HSE06-D3(BJ)": {"core_hours": 37.67, "card_hours": 0.09}, "ωB97M-V": {"core_hours": 149.59, "card_hours": 0.16}, "searches, and other runs": {"core_hours": 761.99, "card_hours": 0.26}}}